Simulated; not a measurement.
{"formula": "Li4BaN2", "space_group": "I4_1/amd", "property": "band gap", "method": {"name": "HSE06, without phonons or spin–orbit coupling, but for the values that name the coupling", "program": "dft", "known_error": "In our tests on 150 semiconductors to which it gave 1 to 4 eV, HSE06 missed the measured gap by 0.3 eV on average, and was up to about 1 eV too narrow in ionic ones."}, "notes": ["HSE06's band edges were sought on its k-mesh, at points where the ground state's bands lie at or near their edges, and where its own levels pointed to a narrower gap. So a place that symmetry doesn't fix is usually taken from those bands, and is only rough.", "Coordinates of k are in the reciprocal axes of the conventional cell."], "values": {"band_gap_eV": 1.59, "gap_type": "indirect", "valence_top_at": "near k = (0.39, 0.39, 0)", "conduction_bottom_at": "Γ", "least_direct_gap_eV": 1.96, "least_direct_gap_at": "Γ", "band_gap_with_spin_orbit_eV": 1.59}, "structure": {"origin_choice": 2, "cell": {"a": 3.836, "c": 28.163}, "sites": [["Li", "8e", 0, 0.25, 0.2988], ["Li", "8e", 0, 0.25, 0.7709], ["Ba", "4a", 0, 0.75, 0.125], ["N", "8e", 0, 0.25, 0.0536]], "relaxed_in": "r²SCAN", "starting_structure": "a calculated one, made by putting other elements into a structure from the Materials Project or the Crystallography Open Database and relaxing it with the learned potential PET-OMat"}, "ground_state": {"method": "r²SCAN", "program": "dft", "energy_above_hull_meV_per_atom": 0, "band_gap_eV": 1.07, "magnetic_order": "none"}, "notes_on_the_results": {"notes": ["Spin–orbit coupling doesn't change the gap in r²SCAN on this structure, and so is taken not to change HSE06's."]}, "run_times": {"this_property": ["HSE06 single point with band energies (14 atoms, 81 k-points, bands at 7 k-points): 16 s on 16 vCPUs (Intel Xeon).", "r²SCAN+SOC single point with band energies (14 atoms, 49 k-points, with a search for the band edges over many further k-points): 10 s on 16 vCPUs (AMD EPYC).", "Together these used 6.9 vCPU-minutes.", "Of these, the runs added for a study of the band edges with spin–orbit coupling (methods run: r²SCAN+SOC) used 2.7 vCPU-minutes.", "A calculation may also rest on runs that weren't added for it."]}}